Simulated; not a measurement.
{"formula": "LiPbSbS3", "space_group": "P2_1/m", "property": "refractive index and optical absorption", "method": {"name": "r²SCAN by independent particles, moved to HSE06's gap, without excitons, local fields, phonons or spin–orbit coupling", "program": "dft", "known_error": "In our tests on 54 crystals with direct gaps over 1.2 eV, it missed the refractive index measured below the gap by 3% on average, while Abbe numbers were about a quarter too high, and absorption near the edge was often only half the measured."}, "notes": ["Local fields would lower the index and the absorption most for light polarised perpendicular to its layers. In our tests on four layered semiconductors, that index less the one within the layers was 0.2 to 0.6 too high, so a large birefringence may be half the real one, and a small one many times too small or of the wrong sign. If p, d or f levels of Pb and Sb form a band edge, spin–orbit coupling mixes them, which can shrink the spread between polarisations.", "The onsets share the error of HSE06's gap. In our tests on 56 compounds of Tl, Pb or Bi, HSE06 without spin–orbit coupling missed the measured gap by 0.5 eV on average, and was usually too wide.", "Coordinates of k are in the reciprocal axes of the conventional cell.", "The remaining notes are on the crystal's structure and ground state.", "Without spin–orbit coupling, the gap in r²SCAN of a compound of Pb, Bi or Po can be far wider than the real one, as it is in PbTe and Bi₂Te₃.", "With spin–orbit coupling a gap in r²SCAN is usually too narrow, so it needn't be nearer the real one than the gap without."], "caution": "Some of these results are doubtful; see the notes after them.", "structure": {"cell": {"a": 8.511, "b": 3.998, "c": 8.605, "beta": 102.1}, "sites": [["Li", "2e", 0.0792, 0.25, 0.0885], ["Pb", "2e", 0.2251, 0.25, 0.7305], ["Sb", "2e", 0.6819, 0.25, 0.6739], ["S", "2e", 0.1262, 0.25, 0.3758], ["S", "2e", 0.5649, 0.25, 0.3086], ["S", "2e", 0.7946, 0.25, 0.9689]], "relaxed_in": "r²SCAN", "starting_structure": "a calculated one from the Alexandria database"}, "values": {"refractive_index_at_long_wavelengths": 3.27, "electronic_permittivity": 10.7, "refractive_index_at_589_nm": 4.07, "refractive_index_at_589_nm_by_polarisation": {"at 33° from c": 3.44, "at 21° from a": 4.02, "along b": 4.66}, "birefringence_at_long_wavelengths": 0.546, "birefringence_at_589_nm": 1.223, "abbe_number": null, "onset_of_direct_absorption_at_1_per_μm_eV": 1.45, "onset_above_band_gap_eV": 0.08, "onset_of_direct_absorption_at_10_per_μm_eV": 2.05, "direct_absorption_at_589_nm_per_μm": 12, "efficiency_of_an_ideal_solar_cell_0.5_μm_thick_by_direct_absorption_percent": 29.9}, "ground_state": {"method": "r²SCAN", "program": "dft", "energy_above_hull_meV_per_atom": 86, "magnetic_order": "none"}, "notes_on_the_results": {"notes": ["Every transition is moved up by 0.25 eV, which makes the least direct gap 1.44 eV, as in HSE06. The band gap in HSE06 is 1.37 eV, and without phonons nothing is absorbed between the two.", "The transition across r²SCAN's least direct gap, at a point near k = (0.07, 0, −0.18), is allowed: its Kane energy 2|p|²/m is 1.60 eV, as a mean over polarisations.", "Some polarisation reaches 1 per μm at 1.44 eV, and at 1.72 eV all of them do, a spread of 0.28 eV. The first polarisation lies at 12° from a and the last nearly perpendicular to the ab plane, 86° apart.", "Up to 8 eV, the mean ε₂, smoothed by 0.1 eV, has a peak of 15 at 3.0 eV.", "Light of 589 nm lies above the direct gap, so the index there is the real part of a complex one, which we haven't tested and which can change fast with the wavelength. The mean index rises by 0.2750 from 656 to 486 nm, for an Abbe number of 11.1, which doesn't count, since the crystal absorbs at or near those wavelengths.", "Sunlight (AM1.5G) offers 34.0 mA/cm² above the band gap of 1.37 eV, of which a film 500 nm thick on a mirror, with no reflection at its front, absorbs 30.4 by direct transitions. With only the radiative loss of a perfect absorber with that gap, a film's efficiency would be 29.9%.", "Spin–orbit coupling, which is left out, narrows the least direct gap by 0.19 eV, and may move the onsets by as much."]}, "run_times": {"this_property": ["HSE06 single point with band energies (12 atoms, 70 k-points, bands at 10 k-points): 35 s on 16 vCPUs (Intel Xeon).", "r²SCAN single point with independent-particle optics (12 atoms, 72 k-points, 103 bands, k·p interpolation between the k-points): 72 s on 4 vCPUs (Intel Xeon).", "r²SCAN single point with independent-particle optics (12 atoms, 72 k-points, 1 k-point for the optics, 19 empty bands): 25 s on 4 vCPUs (Intel Xeon).", "Together these used 16 vCPU-minutes."]}}